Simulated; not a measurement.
{"material": "amorphous SiO₂/largely crystalline HfO₂ with an oxide layer of 50% Ca and 50% Nb, at 3.6×10¹⁴ cations/cm²", "family": "thinner and thicker dipole layers between amorphous silica and largely crystalline hafnia", "design": {"dopant": "Ca", "codopant": "Nb", "share": 50, "cations": 4}, "added_cations_1e14_per_cm2": {"Ca": 1.81, "Nb": 1.81}, "method": "Learned potentials made this structure. NEP89 quenched the two films, and PET-MAD relaxed them, and then, with every mass set to 25 u, melted the middle of the stack at 5000 K, held it at 3200 K for 4.5 ps, cooled it to 1400 K in 9 ps and then to 100 K, and relaxed it. r²SCAN at 500 eV (PAW, Γ point, dipole correction) then relaxed it for up to 12 steps, towards 0.12 eV/Å. Atoms tagged 0 stayed where the potentials put them, and those tagged 2 moved as one body. The undoped stacks' and crystalline oxides' values were calculated beforehand in the DFT code, with the same PAW files. A threshold shift is the vacuum step of a blank, which is the same stack with a layer of HfO₂, less this stack's. The blank's layer has as many cations as this one. What HSE06 adds to the blank is taken from a blank with eight. No cell was tested for whether bonds still join the silica to the hafnia.", "check_against_measurements": "At this dose the method failed its check. With La, Al and Y, mean shifts from the blank were 0.165 V off, where predicting no shift gives 0.166, though the three came out in the measured order. From the stack with no layer, which wasn't the check's zero, they were 0.05 V off. The measured values were interpolated or scaled from other doses, and the other elements and quantities are unchecked at this one. No measured shift was compared for Ca. No measured shift was compared for Nb.", "limits": "There is no silicon channel, gate metal or fixed charge, and the layer was put at the interface by hand. The potentials have no explicit long-range electrostatics. PET-MAD's energies favour large dipoles more than r²SCAN's do, so it probably exaggerates differences between layers. The slab's free faces can set its gap. The melt's height is fixed by an assumed volume for each oxide, which the added thickness mostly repeats.", "note": "This is one small glass. Its step scatters from glass to glass by 0.6 to 1.2 V, depending on the layer, so only the mean of many is a prediction. A state's shares are as the DFT code divides it among the atoms, and another division would give other shares.", "zero_of_the_shifts": "The blank only adds HfO₂ to HfO₂, which should shift nothing, yet its vacuum step lies 0.21 ± 0.05 V from that of the stack with no layer, for an unknown cause. So the zero of these shifts is unsure by about that much, and those from the blank were mostly more negative than the measured ones.", "threshold_shift_of_all_cells_V": {"mean": -0.224, "standard_error": 0.067, "cells": 128, "mean_from_the_stack_with_no_layer": -0.011}, "r2SCAN": {"vacuum_step_hafnia_less_silica_eV": -1.101, "slab_gap_eV": 4.065, "highest_filled_state_shares": {"Si": 0.0, "O": 0.95, "Hf": 0.05, "Ca": 0.0, "Nb": 0.0}, "lowest_empty_state_shares": {"Si": 0.01, "O": 0.35, "Hf": 0.33, "Ca": 0.0, "Nb": 0.32}, "threshold_shift_V": -0.08, "largest_force_left_eV_per_angstrom": 0.111, "dopants": {"Ca": {"effective_coordination_number": 4.32, "oxygen_bond_angstrom": 2.327, "share_of_its_oxygens_on_Si": 0.2, "share_of_its_oxygens_on_Hf": 0.8}, "Nb": {"effective_coordination_number": 4.09, "oxygen_bond_angstrom": 1.875, "share_of_its_oxygens_on_Si": 0.11, "share_of_its_oxygens_on_Hf": 0.89}}, "Si_O_Si_bridges": 41, "oxygens_on_one_Si": 14, "O_O_bonds": 0}, "structure_from_the_learned_potentials": {"cell_angstrom": [10.5, 10.5, 28.0], "elements": "Si O O O O O O O O O Si Si O Si O O O O O Si O O Si Si Si O O Si O O O O O Si Si Si Si O O O Si O Si O O Si O Si O O O O O O O Si Si O O Si O Si Si O O Si O O O O O Si Hf Hf O Hf Hf O O O Hf O Hf O O O O O O O O O O O Hf Hf O O O O O O O O O O O Hf O O O Hf O Hf Hf O Hf O O Hf O Hf Hf O O Hf O O Hf O O Hf Hf O Hf O O O Hf O Hf O O Hf Ca O O Nb O O O O Nb Ca O", "tags": "01001000000011111010000110011010001111010101011010101011001001100001111011121212221222222221112211222112122112121211121212221112211121211112122111111111111", "positions_angstrom": [[1.001, 0.464, 6.323], [0.529, 9.472, 10.174], [0.733, 9.462, 5.696], [10.414, 1.648, 5.981], [1.945, 0.173, 11.939], [9.079, 9.995, 8.66], [3.467, 5.588, 7.535], [7.79, 6.24, 5.335], [2.524, 7.428, 5.71], [0.857, 7.606, 7.648], [3.625, 1.691, 6.786], [9.263, 5.832, 5.917], [9.4, 1.924, 12.492], [3.565, 0.016, 11.872], [10.087, 3.89, 14.479], [6.889, 7.12, 17.566], [9.004, 3.01, 17.058], [1.061, 4.887, 7.884], [9.924, 9.748, 12.602], [0.24, 6.236, 8.277], [2.949, 3.075, 7.273], [9.174, 3.035, 8.014], [0.988, 7.881, 6.045], [6.644, 5.899, 16.532], [2.776, 8.11, 13.248], [4.939, 6.402, 5.386], [7.831, 2.153, 5.957], [1.656, 7.552, 15.815], [10.378, 6.295, 9.855], [4.55, 7.909, 7.467], [5.2, 2.05, 10.168], [6.599, 3.22, 8.014], [0.977, 0.293, 7.928], [2.572, 4.368, 8.147], [9.46, 2.488, 11.018], [10.487, 0.126, 9.19], [9.147, 5.47, 10.517], [7.536, 9.033, 10.546], [10.41, 6.859, 5.325], [6.277, 7.705, 12.496], [3.802, 6.824, 6.502], [8.015, 2.412, 10.272], [9.294, 2.764, 6.391], [8.004, 4.879, 9.542], [5.089, 1.95, 6.119], [6.977, 7.556, 11.056], [2.76, 4.08, 9.692], [7.906, 3.385, 8.992], [0.999, 6.227, 15.176], [3.947, 0.714, 8.02], [4.03, 1.489, 12.35], [9.305, 6.053, 7.542], [10.455, 1.542, 10.088], [6.349, 5.993, 7.497], [9.893, 4.089, 11.116], [5.457, 2.18, 11.793], [7.565, 9.588, 8.99], [6.233, 4.165, 5.56], [1.97, 8.548, 14.55], [6.339, 5.727, 5.89], [6.504, 0.295, 8.765], [4.984, 0.686, 9.291], [0.771, 9.488, 11.763], [2.498, 0.951, 5.875], [7.126, 8.416, 7.972], [6.422, 2.822, 6.427], [9.533, 4.225, 5.665], [2.148, 2.305, 14.911], [5.928, 7.142, 9.848], [5.25, 3.703, 12.271], [4.266, 10.186, 10.432], [5.906, 7.376, 8.202], [1.839, 3.03, 18.528], [6.832, 0.196, 16.187], [7.103, 9.594, 14.299], [8.833, 6.907, 22.246], [4.608, 4.965, 13.712], [1.829, 8.162, 20.662], [3.573, 9.497, 18.94], [1.832, 0.187, 20.857], [3.582, 9.574, 21.146], [5.331, 8.162, 20.664], [5.53, 3.076, 18.494], [0.085, 5.758, 22.67], [3.581, 2.951, 22.617], [8.832, 5.435, 20.86], [0.082, 8.197, 22.619], [5.33, 2.911, 20.661], [7.078, 2.95, 22.616], [7.081, 8.2, 22.622], [3.583, 0.51, 22.67], [5.132, 1.136, 15.21], [1.081, 1.256, 18.124], [0.881, 8.393, 16.954], [3.582, 4.322, 21.146], [0.082, 9.572, 21.148], [7.015, 9.244, 19.086], [5.601, 4.73, 17.126], [0.082, 2.949, 22.615], [7.081, 0.51, 22.675], [1.832, 2.912, 20.661], [4.37, 6.685, 18.588], [0.123, 3.991, 19.054], [3.582, 5.76, 22.673], [8.258, 6.547, 11.348], [8.831, 8.162, 20.664], [5.334, 0.186, 20.856], [5.612, 8.278, 14.297], [1.818, 4.353, 17.007], [5.331, 5.436, 20.857], [6.54, 1.561, 17.733], [7.081, 9.572, 21.15], [1.696, 8.132, 12.05], [1.833, 6.907, 22.244], [5.251, 8.36, 18.409], [3.106, 7.135, 16.406], [1.73, 9.798, 18.124], [8.831, 0.186, 20.861], [3.932, 9.346, 13.0], [5.332, 1.657, 22.244], [3.615, 4.124, 19.017], [8.832, 1.658, 22.246], [5.331, 6.907, 22.246], [7.08, 5.761, 22.67], [3.751, 2.226, 17.551], [8.266, 0.4, 13.152], [10.356, 9.586, 19.042], [0.082, 0.51, 22.671], [1.833, 1.659, 22.244], [9.494, 6.59, 18.236], [8.463, 9.912, 17.041], [1.575, 4.325, 14.873], [7.08, 4.323, 21.146], [5.532, 9.091, 16.341], [0.083, 4.323, 21.145], [2.668, 4.548, 13.156], [7.166, 4.169, 19.051], [8.091, 5.184, 16.342], [8.774, 8.396, 18.404], [1.834, 5.437, 20.854], [8.941, 4.732, 18.245], [3.578, 8.201, 22.616], [8.831, 2.911, 20.662], [3.607, 5.429, 17.284], [2.31, 3.135, 11.474], [6.913, 3.945, 14.408], [3.892, 6.956, 13.51], [3.444, 1.392, 15.873], [3.769, 4.508, 15.388], [8.152, 1.41, 14.927], [6.658, 1.228, 12.301], [2.722, 10.317, 16.418], [8.45, 3.397, 15.199], [9.153, 1.222, 18.515], [5.952, 6.437, 15.119]]}, "structure_after_r2SCAN": {"cell_angstrom": [10.5, 10.5, 28.0], "elements": "Si O O O O O O O O O Si Si O Si O O O O O Si O O Si Si Si O O Si O O O O O Si Si Si Si O O O Si O Si O O Si O Si O O O O O O O Si Si O O Si O Si Si O O Si O O O O O Si Hf Hf O Hf Hf O O O Hf O Hf O O O O O O O O O O O Hf Hf O O O O O O O O O O O Hf O O O Hf O Hf Hf O Hf O O Hf O Hf Hf O O Hf O O Hf O O Hf Hf O Hf O O O Hf O Hf O O Hf Ca O O Nb O O O O Nb Ca O", "tags": "01001000000011111010000110011010001111010101011010101011001001100001111011121212221222222221112211222112122112121211121212221112211121211112122111111111111", "positions_angstrom": [[1.001, 0.464, 6.323], [0.581, 9.412, 10.102], [0.733, 9.462, 5.696], [10.414, 1.648, 5.981], [2.026, 0.074, 11.869], [9.079, 9.995, 8.66], [3.467, 5.588, 7.535], [7.79, 6.24, 5.335], [2.524, 7.428, 5.71], [0.857, 7.606, 7.648], [3.625, 1.691, 6.786], [9.263, 5.832, 5.917], [9.363, 1.799, 12.465], [3.644, -0.125, 11.867], [10.37, 3.535, 14.336], [7.134, 6.787, 17.412], [9.268, 2.668, 16.937], [1.061, 4.887, 7.884], [10.026, 9.602, 12.527], [0.24, 6.236, 8.277], [2.949, 3.075, 7.273], [9.174, 3.035, 8.014], [0.988, 7.881, 6.045], [6.867, 5.568, 16.378], [2.83, 7.942, 13.178], [4.939, 6.402, 5.386], [7.831, 2.153, 5.957], [1.743, 7.217, 15.744], [10.398, 6.262, 9.856], [4.55, 7.909, 7.467], [5.136, 1.986, 10.17], [6.599, 3.22, 8.014], [0.977, 0.293, 7.928], [2.572, 4.368, 8.147], [9.442, 2.44, 11.025], [10.497, 0.097, 9.188], [9.171, 5.435, 10.526], [7.545, 9.007, 10.548], [10.41, 6.859, 5.325], [6.256, 7.559, 12.437], [3.802, 6.824, 6.502], [8.006, 2.389, 10.254], [9.294, 2.764, 6.391], [8.017, 4.874, 9.544], [5.089, 1.95, 6.119], [6.999, 7.505, 11.028], [2.772, 4.072, 9.682], [7.906, 3.385, 8.992], [1.103, 5.877, 15.138], [3.947, 0.714, 8.02], [4.138, 1.326, 12.38], [9.305, 6.053, 7.542], [10.457, 1.498, 10.096], [6.349, 5.993, 7.497], [9.865, 4.04, 11.135], [5.548, 2.01, 11.774], [7.565, 9.588, 8.99], [6.233, 4.165, 5.56], [1.965, 8.239, 14.476], [6.339, 5.727, 5.89], [6.504, 0.295, 8.765], [4.977, 0.63, 9.282], [0.868, 9.376, 11.679], [2.498, 0.951, 5.875], [7.126, 8.416, 7.972], [6.422, 2.822, 6.427], [9.533, 4.225, 5.665], [2.399, 2.002, 14.83], [5.939, 7.109, 9.83], [5.424, 3.54, 12.235], [4.32, 10.077, 10.405], [5.906, 7.376, 8.202], [2.103, 2.679, 18.419], [7.094, -0.113, 16.111], [7.244, 9.313, 14.203], [9.104, 6.527, 22.126], [4.656, 4.829, 13.551], [2.1, 7.781, 20.541], [3.846, 9.146, 18.824], [2.104, -0.193, 20.736], [3.853, 9.193, 21.025], [5.603, 7.781, 20.543], [5.772, 2.767, 18.369], [0.356, 5.377, 22.549], [3.853, 2.57, 22.496], [9.103, 5.055, 20.74], [0.353, 7.817, 22.498], [5.602, 2.531, 20.54], [7.349, 2.569, 22.495], [7.352, 7.82, 22.501], [3.854, 0.13, 22.55], [5.339, 0.766, 15.099], [1.374, 0.897, 18.014], [0.982, 8.067, 16.89], [3.853, 3.942, 21.025], [0.353, 9.192, 21.028], [7.314, 8.89, 18.964], [5.82, 4.408, 16.978], [0.354, 2.569, 22.494], [7.352, 0.13, 22.554], [2.104, 2.532, 20.54], [4.626, 6.353, 18.454], [0.374, 3.618, 18.936], [3.854, 5.38, 22.552], [8.298, 6.536, 11.338], [9.102, 7.782, 20.543], [5.605, -0.194, 20.736], [5.712, 8.054, 14.3], [2.057, 4.013, 16.913], [5.602, 5.056, 20.736], [6.772, 1.255, 17.609], [7.353, 9.192, 21.03], [1.795, 8.028, 11.942], [2.105, 6.527, 22.123], [5.538, 8.017, 18.323], [3.213, 6.838, 16.326], [1.993, 9.44, 18.012], [9.102, -0.195, 20.74], [3.957, 9.205, 12.998], [5.604, 1.277, 22.123], [3.872, 3.785, 18.89], [9.103, 1.278, 22.125], [5.603, 6.527, 22.126], [7.352, 5.38, 22.55], [3.996, 1.865, 17.437], [8.331, 0.157, 13.038], [10.617, 9.26, 18.94], [0.354, 0.13, 22.55], [2.104, 1.279, 22.123], [9.737, 6.223, 18.109], [8.723, 9.594, 16.922], [1.771, 4.007, 14.801], [7.352, 3.943, 21.025], [5.746, 8.795, 16.293], [0.354, 3.943, 21.024], [2.786, 4.311, 13.033], [7.415, 3.823, 18.926], [8.308, 4.826, 16.211], [9.082, 8.05, 18.258], [2.106, 5.057, 20.733], [9.19, 4.368, 18.118], [3.849, 7.82, 22.495], [9.102, 2.531, 20.541], [3.821, 5.13, 17.171], [2.451, 2.901, 11.342], [7.255, 3.622, 14.232], [3.944, 6.794, 13.438], [3.663, 1.024, 15.772], [3.967, 4.298, 15.254], [8.326, 1.077, 14.844], [6.718, 0.992, 12.182], [2.938, 9.926, 16.288], [8.719, 3.068, 15.057], [9.444, 0.884, 18.408], [6.129, 6.167, 14.999]]}, "run_times": ["melt and quench of 2 cells with the learned potential PET-MAD, 64 runs (155 atoms): 2,238 to 5,243 s each on 4 vCPUs (AMD EPYC, Intel Xeon).", "r²SCAN relaxation, 128 runs (155 atoms): 98 to 640 s each on 16 vCPUs (AMD EPYC, Intel Xeon).", "HSE06 single point, 4 runs (155 atoms): 400 to 647 s each on 16 vCPUs (AMD EPYC)."]}